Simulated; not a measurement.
{"material": "amorphous SiO₂/largely crystalline HfO₂ with an oxide layer of 75% Al and 25% Sn", "family": "dipole layers between amorphous silica and largely crystalline hafnia", "design": {"dopant": "Sn", "codopant": "Al", "share": 75}, "added_cations_1e14_per_cm2": {"Al": 5.44, "Sn": 1.81}, "method": "Learned potentials made this structure. NEP89 quenched the two films, and PET-MAD relaxed them, and then, with every mass set to 25 u, melted the middle of the stack at 5000 K, held it at 3200 K for 4.5 ps, cooled it to 1400 K in 9 ps and then to 100 K, and relaxed it. r²SCAN at 500 eV (PAW, Γ point, dipole correction) then relaxed it for up to 12 steps, towards 0.12 eV/Å. Atoms tagged 0 stayed where the potentials put them, and those tagged 2 moved as one body. The undoped stacks' and crystalline oxides' values were calculated beforehand in the DFT code, with the same PAW files. A threshold shift is the vacuum step of a blank, which is the same stack with a layer of HfO₂, less this stack's.", "check_against_measurements": "This method missed its check: for six elements, differences between mean shifts were 0.32 V off, where 0.25 was allowed and predicting no change gives 0.44. That supports a large change's direction, and not its size. The other quantities are unchecked. Measured with Al alone, in other stacks: +40 mV for each 10¹⁴/cm² (Suarez-Segovia et al., IEEE Electron Device Letters), and +0.12 V for 0.56 nm of its oxide (Zheng et al., IEEE Transactions on Electron Devices, 2022). No measured shift was compared for Sn.", "limits": "There is no silicon channel, gate metal or fixed charge, and the layer was put at the interface by hand. The potentials have no explicit long-range electrostatics. PET-MAD's energies favour large dipoles more than r²SCAN's do, so it probably exaggerates differences between layers. The slab's free faces can set its gap. The melt's height is fixed by an assumed volume for each oxide, which the added thickness mostly repeats.", "note": "This is one small glass. Its step scatters from glass to glass by 0.6 to 1.2 V, depending on the layer, so only the mean of many is a prediction. A state's shares are as the DFT code divides it among the atoms, and another division would give other shares.", "zero_of_the_shifts": "The blank only adds HfO₂ to HfO₂, which should shift nothing, yet its vacuum step lies 0.26 ± 0.05 V from that of the stack with no layer, for an unknown cause. So the zero of these shifts is unsure by about that much, and those from the blank were mostly more negative than the measured ones. This layer's mean shift is negative from the blank and positive from the stack with no layer, so the calculation doesn't show which way it moves a threshold.", "threshold_shift_of_all_cells_V": {"mean": -0.05, "standard_error": 0.076, "cells": 117, "mean_from_the_stack_with_no_layer": 0.253}, "r2SCAN": {"vacuum_step_hafnia_less_silica_eV": -0.995, "slab_gap_eV": 2.417, "highest_filled_state_shares": {"O": 0.96, "Si": 0.0, "Hf": 0.03, "Al": 0.01, "Sn": 0.0}, "lowest_empty_state_shares": {"O": 0.55, "Si": 0.03, "Hf": 0.02, "Al": 0.03, "Sn": 0.37}, "threshold_shift_V": -0.795, "largest_force_left_eV_per_angstrom": 0.05, "dopants": {"Al": {"effective_coordination_number": 4.08, "oxygen_bond_angstrom": 1.797, "share_of_its_oxygens_on_Si": 0.48, "share_of_its_oxygens_on_Hf": 0.48}, "Sn": {"effective_coordination_number": 5.33, "oxygen_bond_angstrom": 2.066, "share_of_its_oxygens_on_Si": 0.27, "share_of_its_oxygens_on_Hf": 0.73}}, "Si_O_Si_bridges": 43, "oxygens_on_one_Si": 11, "O_O_bonds": 0}, "structure_from_the_learned_potentials": {"cell_angstrom": [10.5, 10.5, 29.0], "elements": "O O Si O Si O Si O O O O Si O Si O O Si O O O O O O Si O O O O Si O O O Si Si Si O O Si O O Si O Si O O Si Si O O Si O Si Si O Si Si O O O O O O O O O O O Si O O Si Si Hf O O Hf O Hf Hf O O O O O O Hf O Hf O O O O O Hf Hf O Hf Hf O O Hf Hf O O Hf Hf Hf O O Hf O Hf O O O O O O Hf Hf O O O Hf O Hf O O O O O O O O O O O O Hf O O O Hf Hf O Al Al O O O Al Al Sn O O O Al O O O O O Al Sn O", "tags": "111000110001001010101111110011110111101001001100010100001011100110110101222222112212222211212222122111211211212111222212121211211121111121121121111111111111111111111", "positions_angstrom": [[7.353, 2.91, 10.669], [3.273, 5.676, 10.131], [1.779, 8.254, 11.252], [10.055, 2.446, 9.212], [4.059, 4.326, 6.262], [10.076, 6.903, 8.054], [4.381, 5.315, 11.251], [0.007, 0.649, 12.725], [9.13, 8.247, 6.175], [6.52, 6.773, 8.017], [8.006, 0.011, 6.107], [4.952, 8.124, 11.355], [5.602, 4.932, 6.196], [1.937, 6.441, 5.954], [1.425, 7.402, 9.934], [5.473, 0.71, 6.844], [10.114, 3.858, 12.546], [7.048, 4.171, 8.249], [8.168, 6.788, 12.685], [9.766, 10.467, 7.96], [9.096, 0.352, 10.432], [5.334, 8.154, 9.796], [4.047, 1.11, 11.11], [3.846, 1.831, 9.603], [5.322, 2.303, 9.116], [10.092, 5.261, 13.438], [3.003, 5.303, 5.416], [2.064, 6.485, 7.579], [10.086, 10.208, 11.548], [8.699, 2.731, 12.85], [1.055, 4.534, 9.179], [5.13, 6.615, 11.907], [3.913, 1.186, 6.688], [7.778, 8.129, 11.793], [6.34, 3.487, 9.537], [4.942, 8.012, 14.667], [3.771, 4.604, 12.524], [9.46, 9.825, 6.47], [5.538, 4.594, 10.382], [7.665, 1.368, 8.302], [1.809, 9.397, 6.211], [7.922, 7.78, 10.205], [6.841, 5.403, 7.193], [6.835, 9.361, 8.22], [6.318, 8.807, 12.065], [0.108, 3.646, 10.169], [6.793, 7.977, 9.076], [0.389, 10.054, 5.686], [3.007, 0.001, 5.979], [3.919, 9.266, 14.778], [3.948, 2.685, 5.97], [2.687, 4.534, 9.132], [1.074, 7.456, 8.414], [0.328, 6.162, 5.649], [9.141, 1.09, 8.976], [9.542, 6.713, 6.527], [2.433, 8.761, 15.091], [3.537, 4.511, 7.743], [2.967, 3.129, 9.916], [4.183, 2.326, 13.746], [9.519, 4.516, 11.054], [3.166, 1.264, 8.134], [1.465, 8.93, 7.774], [0.769, 3.114, 11.61], [1.092, 7.423, 12.415], [2.218, 7.992, 5.449], [6.252, 1.465, 12.565], [7.158, 2.778, 12.264], [8.254, 5.712, 6.414], [3.385, 8.533, 11.48], [6.946, 0.243, 7.35], [4.596, 1.162, 12.713], [9.814, 8.848, 23.147], [2.81, 2.351, 21.578], [8.059, 4.755, 23.573], [8.063, 0.94, 22.058], [9.808, 2.353, 21.575], [4.561, 0.94, 22.061], [1.189, 5.189, 17.761], [7.998, 1.321, 19.994], [2.811, 7.598, 21.561], [1.062, 9.992, 23.579], [7.302, 6.922, 17.581], [8.065, 9.997, 23.579], [9.812, 5.071, 21.759], [6.313, 8.849, 23.151], [6.311, 10.325, 21.769], [1.064, 6.186, 22.041], [0.102, 3.136, 14.181], [10.099, 3.992, 16.986], [4.559, 9.996, 23.584], [1.09, 1.158, 19.924], [9.817, 7.599, 21.559], [2.813, 3.604, 23.159], [6.312, 3.607, 23.155], [8.06, 2.311, 23.53], [9.171, 9.192, 15.557], [9.81, 3.605, 23.157], [9.814, 10.325, 21.763], [6.235, 1.373, 17.982], [6.002, 8.204, 16.384], [8.253, 5.093, 17.622], [4.564, 2.309, 23.535], [0.822, 8.878, 19.535], [6.366, 7.404, 19.347], [1.062, 0.94, 22.057], [9.881, 2.417, 19.441], [1.152, 6.31, 19.872], [1.062, 7.55, 23.517], [9.788, 7.554, 19.502], [1.062, 4.749, 23.575], [2.924, 2.754, 19.416], [4.495, 1.199, 19.891], [4.521, 6.734, 19.936], [6.312, 5.072, 21.753], [8.065, 7.556, 23.512], [6.307, 2.351, 21.574], [2.814, 5.069, 21.761], [2.723, 7.596, 19.35], [8.063, 6.189, 22.039], [4.852, 6.875, 17.401], [4.564, 4.753, 23.575], [8.035, 6.299, 19.948], [2.812, 8.847, 23.149], [9.872, 6.329, 17.952], [7.778, 10.498, 18.459], [1.058, 2.306, 23.532], [2.01, 7.112, 17.526], [7.479, 7.652, 15.046], [5.879, 9.236, 18.542], [6.314, 7.602, 21.56], [8.297, 3.664, 19.114], [1.04, 3.631, 19.226], [0.265, 9.123, 16.805], [6.232, 4.354, 17.808], [8.373, 4.956, 15.492], [4.566, 7.556, 23.512], [8.249, 8.865, 19.468], [6.296, 2.862, 19.412], [2.812, 10.324, 21.765], [2.758, 1.368, 17.853], [3.158, 4.426, 17.652], [4.563, 6.188, 22.04], [1.179, 10.38, 18.292], [5.251, 4.997, 15.196], [4.75, 5.121, 17.111], [4.714, 3.96, 13.799], [9.126, 8.975, 12.216], [10.294, 7.763, 14.694], [3.046, 9.425, 18.599], [1.28, 7.643, 15.886], [9.777, 1.616, 13.905], [4.486, 0.229, 18.082], [4.582, 3.736, 19.794], [7.593, 9.585, 16.683], [9.13, 0.522, 15.013], [10.234, 4.592, 15.233], [6.484, 4.075, 13.114], [9.724, 0.83, 18.133], [4.173, 10.285, 13.497], [4.639, 9.924, 16.182], [0.973, 9.639, 10.957], [10.087, 7.009, 13.131], [7.056, 5.837, 14.275], [1.032, 5.738, 15.739]]}, "structure_after_r2SCAN": {"cell_angstrom": [10.5, 10.5, 29.0], "elements": "O O Si O Si O Si O O O O Si O Si O O Si O O O O O O Si O O O O Si O O O Si Si Si O O Si O O Si O Si O O Si Si O O Si O Si Si O Si Si O O O O O O O O O O O Si O O Si Si Hf O O Hf O Hf Hf O O O O O O Hf O Hf O O O O O Hf Hf O Hf Hf O O Hf Hf O O Hf Hf Hf O O Hf O Hf O O O O O O Hf Hf O O O Hf O Hf O O O O O O O O O O O O Hf O O O Hf Hf O Al Al O O O Al Al Sn O O O Al O O O O O Al Sn O", "tags": "111000110001001010101111110011110111101001001100010100001011100110110101222222112212222211212222122111211211212111222212121211211121111121121121111111111111111111111", "positions_angstrom": [[7.308, 2.872, 10.639], [3.29, 5.722, 10.077], [1.753, 8.192, 11.263], [10.055, 2.446, 9.212], [4.059, 4.326, 6.262], [10.076, 6.903, 8.054], [4.373, 5.323, 11.205], [0.05, 0.676, 12.686], [9.13, 8.247, 6.175], [6.52, 6.773, 8.017], [8.006, 0.011, 6.107], [4.941, 8.098, 11.373], [5.602, 4.932, 6.196], [1.937, 6.441, 5.954], [1.403, 7.37, 9.93], [5.473, 0.71, 6.844], [10.022, 3.84, 12.499], [7.048, 4.171, 8.249], [8.14, 6.769, 12.559], [9.766, 10.467, 7.96], [9.106, 0.347, 10.424], [5.337, 8.12, 9.813], [3.98, 1.144, 11.036], [3.812, 1.875, 9.562], [5.286, 2.341, 9.069], [9.941, 5.215, 13.388], [3.003, 5.303, 5.416], [2.064, 6.485, 7.579], [10.085, 10.205, 11.549], [8.639, 2.693, 12.782], [1.032, 4.566, 9.168], [5.159, 6.582, 11.919], [3.913, 1.186, 6.688], [7.757, 8.164, 11.768], [6.321, 3.491, 9.515], [4.603, 8.073, 14.452], [3.709, 4.595, 12.435], [9.46, 9.825, 6.47], [5.542, 4.614, 10.355], [7.665, 1.368, 8.302], [1.809, 9.397, 6.211], [7.946, 7.843, 10.181], [6.841, 5.403, 7.193], [6.835, 9.361, 8.22], [6.291, 8.818, 12.058], [0.089, 3.664, 10.15], [6.793, 7.977, 9.076], [0.389, 10.054, 5.686], [3.007, 0.001, 5.979], [3.62, 9.349, 14.59], [3.948, 2.685, 5.97], [2.664, 4.576, 9.111], [1.074, 7.456, 8.414], [0.328, 6.162, 5.649], [9.141, 1.09, 8.976], [9.542, 6.713, 6.527], [2.12, 8.908, 14.934], [3.537, 4.511, 7.743], [2.938, 3.171, 9.887], [4.1, 2.34, 13.701], [9.456, 4.503, 10.996], [3.166, 1.264, 8.134], [1.465, 8.93, 7.774], [0.738, 3.151, 11.602], [1.044, 7.333, 12.395], [2.218, 7.992, 5.449], [6.152, 1.451, 12.516], [7.087, 2.743, 12.227], [8.254, 5.712, 6.414], [3.359, 8.448, 11.478], [6.946, 0.243, 7.35], [4.48, 1.2, 12.634], [9.607, 9.014, 22.83], [2.603, 2.517, 21.261], [7.852, 4.921, 23.257], [7.856, 1.107, 21.742], [9.601, 2.519, 21.258], [4.354, 1.107, 21.745], [1.006, 5.334, 17.647], [7.784, 1.457, 19.662], [2.604, 7.765, 21.245], [0.855, 10.159, 23.262], [7.08, 7.09, 17.277], [7.858, 10.163, 23.262], [9.605, 5.238, 21.442], [6.106, 9.016, 22.834], [6.104, 10.492, 21.452], [0.857, 6.352, 21.725], [-0.005, 3.125, 14.182], [9.879, 4.007, 17.002], [4.352, 10.162, 23.267], [0.849, 1.315, 19.595], [9.61, 7.765, 21.242], [2.606, 3.77, 22.843], [6.104, 3.774, 22.838], [7.853, 2.477, 23.214], [8.903, 9.178, 15.333], [9.603, 3.771, 22.84], [9.606, 10.492, 21.446], [6.016, 1.544, 17.648], [5.747, 8.318, 16.098], [8.025, 5.282, 17.535], [4.356, 2.475, 23.218], [0.67, 9.063, 19.301], [6.141, 7.593, 19.048], [0.855, 1.106, 21.74], [9.687, 2.635, 19.057], [0.956, 6.492, 19.575], [0.855, 7.716, 23.2], [9.605, 7.789, 19.177], [0.855, 4.915, 23.258], [2.742, 2.914, 19.139], [4.306, 1.36, 19.576], [4.315, 6.905, 19.654], [6.105, 5.238, 21.437], [7.858, 7.723, 23.196], [6.1, 2.518, 21.258], [2.607, 5.235, 21.444], [2.539, 7.802, 19.081], [7.856, 6.356, 21.723], [4.634, 7.026, 17.186], [4.356, 4.919, 23.258], [7.839, 6.474, 19.602], [2.605, 9.014, 22.832], [9.682, 6.484, 17.687], [7.582, 10.687, 18.104], [0.851, 2.472, 23.215], [1.832, 7.237, 17.291], [7.21, 7.723, 14.749], [5.648, 9.404, 18.26], [6.107, 7.768, 21.244], [8.047, 3.841, 18.994], [0.887, 3.813, 19.1], [-0.078, 9.144, 16.68], [6.025, 4.537, 17.626], [8.218, 5.02, 15.399], [4.358, 7.722, 23.196], [8.052, 9.051, 19.11], [6.081, 2.992, 19.152], [2.605, 10.49, 21.449], [2.542, 1.527, 17.549], [2.966, 4.564, 17.452], [4.355, 6.354, 21.723], [0.956, 10.544, 18.012], [5.122, 5.083, 15.053], [4.549, 5.273, 16.92], [4.622, 3.97, 13.734], [9.074, 9.028, 12.235], [10.085, 7.734, 14.569], [2.835, 9.597, 18.274], [1.03, 7.699, 15.725], [9.738, 1.603, 13.84], [4.274, 0.4, 17.768], [4.384, 3.887, 19.562], [7.3, 9.712, 16.354], [8.965, 0.513, 14.842], [10.039, 4.573, 15.198], [6.413, 4.045, 13.056], [9.513, 1.02, 17.781], [3.932, 10.334, 13.311], [4.404, 10.047, 15.916], [0.948, 9.577, 10.976], [10.005, 6.932, 13.036], [6.942, 5.852, 14.115], [0.813, 5.748, 15.628]]}, "run_times": ["melt and quench of 2 cells with the learned potential PET-MAD, 64 runs (165 atoms): 2,051 to 6,573 s each on 4 vCPUs (AMD EPYC, Intel Xeon).", "r²SCAN relaxation, 127 runs (165 atoms): 98 to 1,062 s each on 16 vCPUs (AMD EPYC, Intel Xeon).", "HSE06 single point, 3 runs (165 atoms): 389 to 684 s each on 16 vCPUs (AMD EPYC)."]}